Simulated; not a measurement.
{"material": "amorphous Si₆₆Al₃₄ oxynitride with 60% N", "nominal_atomic_percent": {"Al": 14.12, "N": 35.08, "O": 23.39, "Si": 27.41}, "how_its_cells_were_made": "The learned potential PET-MAD-S 1.6 cooled 6 melts of about 100 atoms (starting temperature 3700 to 4200 K) at 82 to 93 K/ps, with its pressure corrected to DFT's, to 45% of their starting temperature, and then to 300 K in a few ps. VASP, in r²SCAN+rVV10 without spin, then relaxed each glass's atoms and volume at 0 K. Springs kept the hot anions from pairing. So fast a quench leaves more disorder than a real glass has, and the composition may really crystallise or unmix.", "cell": "Number 3 of 6. One cell's values scatter about the glass's.", "atoms_in_the_cell": {"Al": 14, "N": 34, "O": 22, "Si": 26}, "structure": {"method": "A learned potential's quench, last relaxed in r²SCAN+rVV10 by our DFT code.", "cubic_cell_side_angstrom": 10.301, "positions_angstrom": {"Al": [[7.45, 0.72, 8.74], [7.57, 0.47, 5.5], [7.23, 5.16, 0.23], [9.97, 4.57, 6.47], [9.81, 7.05, 10.16], [4.55, 7.64, 7.14], [4.6, 6.73, 1.26], [4.46, 4.9, 5.66], [3.88, 1.75, 3.26], [0.74, 8.23, 4.54], [3.85, 8.78, 10.03], [0.09, 9.92, 9.59], [0.68, 1.91, 1.42], [2.94, 0.24, 7.89]], "N": [[7.36, 3.76, 3.2], [3.07, 4.62, 4.49], [0.4, 3.55, 5.17], [0.22, 8.66, 6.23], [0.84, 0.21, 0.8], [0.57, 5.54, 9.77], [9.89, 2.51, 2.75], [3.38, 0.41, 9.71], [8.1, 4.38, 6.12], [2.73, 1.99, 4.65], [8.67, 4.08, 0.66], [5.84, 5.41, 1.41], [0.89, 0.65, 7.96], [9.52, 3.47, 8.17], [0.62, 7.16, 1.33], [0.73, 2.79, 10.1], [1.27, 6.6, 3.89], [4.15, 1.85, 7.79], [5.86, 0.57, 6.17], [3.32, 9.33, 1.42], [7.18, 4.9, 8.71], [5.61, 5.51, 4.35], [0.69, 6.05, 7.02], [2.37, 3.79, 6.97], [5.06, 8.23, 5.46], [2.69, 1.94, 1.76], [1.97, 9.39, 3.88], [3.96, 7.24, 3.07], [0.37, 0.79, 5.18], [4.01, 3.19, 9.96], [4.46, 10.29, 3.69], [0.03, 8.27, 8.93], [7.89, 6.94, 10.05], [2.64, 5.02, 1.7]], "O": [[7.9, 9.88, 4.09], [8.57, 6.98, 7.34], [8.35, 2.05, 4.94], [4.68, 3.29, 2.52], [3.53, 6.27, 6.57], [9.11, 1.01, 9.35], [9.41, 5.3, 2.88], [3.17, 7.05, 0.17], [4.97, 3.98, 7.15], [7.88, 9.0, 1.49], [8.6, 0.23, 6.93], [5.89, 2.92, 5.24], [3.07, 5.18, 8.76], [7.01, 2.31, 7.64], [5.48, 8.11, 0.39], [7.3, 9.36, 9.2], [6.09, 1.26, 9.78], [3.67, 8.76, 8.2], [3.14, 10.18, 6.1], [5.95, 7.15, 7.98], [6.7, 7.68, 3.3], [9.42, 7.91, 3.45]], "Si": [[4.75, 9.9, 5.33], [2.05, 0.46, 4.89], [7.41, 3.48, 4.88], [9.99, 2.21, 4.44], [2.1, 3.45, 5.27], [3.43, 3.47, 1.26], [3.4, 9.02, 3.03], [7.1, 8.42, 0.16], [7.96, 8.66, 3.09], [0.02, 6.61, 2.77], [10.2, 10.28, 6.62], [10.01, 4.13, 9.86], [2.24, 5.48, 7.36], [8.86, 3.85, 2.33], [3.63, 3.65, 8.24], [5.4, 7.19, 4.15], [1.8, 6.12, 0.54], [2.5, 0.37, 0.89], [7.37, 6.55, 8.35], [2.68, 5.82, 3.39], [10.15, 7.51, 7.42], [0.04, 2.0, 8.76], [7.84, 3.78, 7.69], [4.57, 1.62, 9.49], [5.88, 4.57, 2.87], [5.51, 2.21, 6.74]]}}, "density": {"method": "The volume that VASP's r²SCAN+rVV10 gave after the learned potential's quench.", "known_error": "It was 4% from the measured density (root mean square) in 45 oxide glasses and dense films.", "g_per_cm3": 2.94}, "thermal_conductivity": {"method": "Calculated by the harmonic theory of Allen and Feldman, in r²SCAN+rVV10 without spin, by our plane-wave PAW DFT code. That relaxed the cell's atoms again at its volume, to 0.003 eV/Å, and found its force constants by perturbation theory, at 500 eV and Γ. They were interpolated to 4×4×4 wavevectors, with the long-ranged forces of the Born charges. A mode's diffusivity sums its couplings to the others by the heat flux, and we gave that sum's delta function a Gaussian's standard deviation of 1.8 meV, which is four spacings of the lower half of the modes. The modes have Bose–Einstein statistics, and the structure is frozen at every temperature. Anharmonicity, the long free paths of sound waves, any electrons' heat and a film's interfaces are left out.", "known_error": "It usually reads low, and it failed its check on films. For about 55 bulk oxide glasses at room temperature, it gave a median 0.8 of the measured value, and 0.65 to 1.1 for eight in ten. About a quarter of those were measured as diffusivities, which we multiplied by our own heat capacities. For 19 oxide and nitride films the median was 0.8 too, but that range was 0.5 to 1.6, and it predicted the changes between one laboratory's films no better than assuming none. In–Zn and In–Ga–Zn oxides read 0.45 to 0.75, and no oxide of Hf or Zr could be checked. Other temperatures are nearly unchecked, and the cold values can be much lower still, as Si₃N₄'s was at 100 K.", "cautions": ["Some of these results are doubtful; see the notes after them."], "at_300_k_w_per_m_k": 1.26, "along_x_y_and_z_at_300_k_w_per_m_k": [1.22, 1.29, 1.28], "by_temperature_w_per_m_k": {"100 K": 0.476, "150 K": 0.757, "200 K": 0.975, "250 K": 1.14, "300 K": 1.26, "400 K": 1.43, "500 K": 1.53, "600 K": 1.59}, "notes_on_the_results": {"cautions": ["In this cell, halving or doubling the Gaussian changes the value at 100 K by 16%."]}}, "dielectric_response": {"method": "Perturbation theory in r²SCAN+rVV10 by our DFT code, on a shifted 2×2×2 mesh, with the ions' part from the harmonic modes at Γ. One soft mode can dominate that part in a cell.", "known_error": "These weren't themselves checked against measurements. In 356 oxide cells both constants were a median 2% above those of a method in VASP, whose static constant erred by about 25% against measured oxides. That one was 1.6 to 1.8 times too high for five of nine films with much La or Zr, and only 0.4 to 0.6 of the four highest measured constants, those of Nb₂O₅, SrTa₂O₆, LaLuO₃ and a bismuth borate.", "electronic_dielectric_constant": 3.43, "static_dielectric_constant": 7.44, "mean_born_charges_e": {"Al": 2.79, "N": -2.3, "O": -1.99, "Si": 3.19}}, "run_times": ["r²SCAN+rVV10 relaxation, perturbation theory with a field and Allen–Feldman sums in our DFT code (96 atoms): 293 s on 16 vCPUs (AMD EPYC)."]}